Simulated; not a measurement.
{"formula": "NaNdFeWO6", "space_group": "P2_1", "property": "refractive index and optical absorption", "method": {"name": "r²SCAN+U by independent particles, moved to HSE06's gap, without excitons, local fields, phonons or spin–orbit coupling", "program": "our DFT code", "known_error": "We have no test on magnets or with 4f electrons held in the core, and in our tests on 54 other crystals with direct gaps over 1.2 eV, it missed the refractive index measured below the gap by 3% on average."}, "notes": ["In a magnet one shift for all transitions is crude, and those within an ion's own shell, which colour many such crystals, are missing. If p, d or f levels of W form a band edge, spin–orbit coupling mixes them, which can brighten a weak or forbidden transition, though not one that parity forbids, and can shrink the spread between polarisations. The 4f electrons of Nd are held in the core, so every transition from or to them is missing, and the real crystal can absorb light below these onsets.", "Spin–orbit coupling, which is left out, narrows the band gap by an estimated 0.13 eV, and may move the onsets by as much.", "The onsets share the error of HSE06's gap. In our tests on 44 magnetic insulators of 3d metals, HSE06 missed the measured gap, mostly an edge of absorption, by 0.7 eV on average, and was usually too wide.", "The remaining notes are on the crystal's structure and ground state.", "Nd is calculated as trivalent, with its 4f electrons held in the core, so their moment and levels are left out. Its PAW file is pslibrary's, regenerated with an added f projector that was set by agreement with VASP.", "The ground state's band edges weren't searched for again with spin–orbit coupling, so its gap with that may be too wide. VASP's runs for spin–orbit coupling didn't start from the ground state's filling of the orbitals, and with a U they may have ended in others.", "In our tests on oxides, the gap in r²SCAN with a U missed measured ones by 0.5 eV on average, and was about as often too wide as too narrow.", "With spin–orbit coupling a gap in r²SCAN+U is usually too narrow, so it needn't be nearer the real one than the gap without.", "The ground state's values with spin–orbit coupling are our DFT code's without it, plus the changes that VASP finds in r²SCAN+U, since our DFT code can't add it with our PAW files that hold 4f electrons in the core.", "r²SCAN+U can choose the wrong magnetic order, or give one to a crystal that really has none."], "caution": "The crystal's structure or ground state is in some doubt; see the notes after the results.", "values": {"refractive_index_at_long_wavelengths": 2.18, "electronic_permittivity": 4.76, "refractive_index_at_589_nm": 2.3, "refractive_index_at_589_nm_by_polarisation": {"along c": 2.19, "along a": 2.34, "along b": 2.37}, "birefringence_at_long_wavelengths": 0.105, "birefringence_at_589_nm": 0.18, "abbe_number": null, "onset_of_direct_absorption_at_1_per_μm_eV": 2.52, "onset_above_band_gap_eV": 0.07, "onset_of_direct_absorption_at_10_per_μm_eV": 2.88, "direct_absorption_at_589_nm_per_μm": 0, "efficiency_of_an_ideal_solar_cell_0.5_μm_thick_by_direct_absorption_percent": 10.4}, "structure": {"cell": {"a": 5.519, "b": 5.634, "c": 7.791, "beta": 89.96}, "sites": [["Na", "2a", 0.2443, 0, 0.5005], ["Nd", "2a", 0.2613, 0.0851, 0.0003], ["Fe", "2a", 0.2495, 0.5385, 0.254], ["W", "2a", 0.2453, 0.5333, 0.7325], ["O", "2a", 0.0355, 0.215, 0.2804], ["O", "2a", 0.0741, 0.2455, 0.7169], ["O", "2a", 0.1616, 0.5104, 0.9974], ["O", "2a", 0.3342, 0.56, 0.5079], ["O", "2a", 0.4448, 0.8009, 0.8063], ["O", "2a", 0.4781, 0.8355, 0.1939]], "relaxed_in": "r²SCAN+U (U = 2.5 eV on Fe and 3 eV on W)", "starting_structure": "a calculated one from the Materials Project"}, "ground_state": {"method": "r²SCAN+U", "program": "our DFT code", "energy_above_hull_meV_per_atom": 0, "magnetic_order_without_4f_moments": "antiferromagnetic"}, "notes_on_the_results": {"notes": ["Every transition is moved up by 0.43 eV, which makes the least direct gap 2.49 eV, as in HSE06. The band gap in HSE06 is 2.44 eV, and without phonons nothing is absorbed between the two.", "The transition across r²SCAN+U's least direct gap is weak: its Kane energy 2|p|²/m is 0.01 eV, as a mean over polarisations. Several states lie at each end, and the Kane energy is summed over those at one end. The first transition at that point whose mean Kane energy is 1 eV or more lies 2.57 eV higher.", "Some polarisation reaches 1 per μm at 2.50 eV, and at 2.78 eV all of them do, a spread of 0.28 eV. The first polarisation lies along b and the last along c, 90° apart.", "Up to 9 eV, the mean ε₂, smoothed, has peaks of 1.4 at 2.9 eV, 2.3 at 4.1 eV and 6.0 at 5.8 eV.", "The mean index rises by 0.1999 from 656 to 486 nm, for an Abbe number of 6.5, which doesn't count, since the crystal absorbs at or near those wavelengths.", "Sunlight (AM1.5G) offers 6.9 mA/cm² above the band gap of 2.44 eV, of which a film 500 nm thick on a mirror, with no reflection at its front, absorbs 5.3. With only the radiative loss of a perfect absorber with that gap, a film's efficiency would be 10.4%.", "The remaining notes are on the crystal's structure and ground state.", "The lowest calculated mixture of competing phases rests on the fitted energy of Fe, with which that metal's compounds are usually off by 0.1 eV for each of its atoms, and seldom by over 0.3. Alloys and other metal-rich compounds of Fe are left out in r²SCAN+U, and one of them might lower the mixture."]}, "run_times": {"this_property": ["Our DFT code, HSE06 single point with band energies, 2 runs (40 atoms, 18 k-points, bands at 7 k-points, spin-polarised): 19 min each on 32 vCPUs (AMD EPYC).", "Our DFT code, PBEsol+U single point, 2 runs (40 atoms, 9 k-points, spin-polarised): 24 s to 2.8 min each on 4 vCPUs.", "Our DFT code, PBEsol+U search for the lowest filling of the orbitals (40 atoms, 9 k-points, spin-polarised, light settings): 3.9 min on 4 vCPUs (Intel Xeon 6975P-C).", "Our DFT code, r²SCAN+U single point with independent-particle optics, 2 runs (40 atoms, 80 k-points, spin-polarised): 5.7 min (1 k-point for the optics, 115 empty bands) and 67 min (169 empty bands) on 16 vCPUs (AMD EPYC).", "Together these used 40 vCPU-hours."]}}